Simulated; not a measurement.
{"formula": "SrCa4Mg5", "space_group": "P4/mmm", "property": "Bader charges", "method": {"name": "r²SCAN, with Bader's analysis of the density", "program": "our DFT code", "known_error": "In our tests on over 100 crystals, our DFT code's and VASP's mean charges of an element differed by 0.01 e in the median, and by about 0.3 e at most, in perchlorates, where our DFT code's match a calculation with all the electrons."}, "notes": ["A Bader charge is not an oxidation state: in a salt it's usually smaller, and in an alloy it also counts how the atoms share the space.", "Our own script averages the atoms' charges, and gives any maximum of the density on a bond between two like atoms of a non-metal or metalloid to those atoms.", "Electrons between the atoms, as in an electride, count as an atom's unless the density has a maximum there."], "structure": {"cell": {"a": 4.011, "c": 20.143}, "sites": [["Sr", "1a", 0, 0, 0], ["Ca", "2g", 0, 0, 0.2074], ["Ca", "2g", 0, 0, 0.4026], ["Mg", "1d", 0.5, 0.5, 0.5], ["Mg", "2h", 0.5, 0.5, 0.1123], ["Mg", "2h", 0.5, 0.5, 0.3049]], "relaxed_in": "r²SCAN", "starting_structure": "a calculated one from the Alexandria database"}, "values": {"mean_charges_e": {"Sr": 1.13, "Ca": 1.2, "Mg": -1.19}, "mean_basin_volumes_Å3": {"Sr": 25.2, "Ca": 18.5, "Mg": 45.0}}, "ground_state": {"method": "r²SCAN", "program": "our DFT code", "energy_above_hull_meV_per_atom": 28, "magnetic_order": "none"}, "run_times": {"this_property": ["Our DFT code, r²SCAN single point with Bader charges (10 atoms, 288 k-points): 26 s on 4 vCPUs (AMD EPYC)."]}}